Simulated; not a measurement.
{"formula": "Ba2Zn3AlGe4", "space_group": "P-4m2", "property": "electric field gradients and quadrupole couplings", "method": {"name": "r²SCAN", "program": "dft", "known_error": "In our tests on 74 crystals, 83 quadrupole couplings of various elements lay typically 10% from the measured ones, and within 25% four times in five, though small ones can be far off."}, "notes": ["The gradients are for atoms at rest. Vzz is the tensor's principal value of largest size. A coupling is the size of eQVzz/h, for the isotope's tabulated quadrupole moment Q (Stone, IAEA, INDC(NDS)-0833, 2021). A site's number counts its element's sites in the structure's order."], "caution": "Some of these results are doubtful; see the notes after them.", "structure": {"cell": {"a": 4.532, "c": 10.625}, "sites": [["Ba", "2g", 0, 0.5, 0.2543], ["Zn", "1a", 0, 0, 0], ["Zn", "2g", 0, 0.5, 0.6244], ["Al", "1b", 0.5, 0.5, 0], ["Ge", "1c", 0.5, 0.5, 0.5], ["Ge", "1d", 0, 0, 0.5], ["Ge", "2g", 0, 0.5, 0.8694]], "relaxed_in": "r²SCAN", "starting_structure": "a calculated one from the Alexandria database"}, "values": {"sites": {"Ba": {"Vzz_1e21_V_per_m2": 3.44, "asymmetry": 0.36, "isotope": "137Ba", "quadrupole_coupling_size_MHz": 19.6, "highest_NQR_line_MHz": 10.0}, "Zn1": {"Vzz_1e21_V_per_m2": -1.45, "asymmetry": 0.0, "isotope": "67Zn", "quadrupole_coupling_size_MHz": 4.29, "highest_NQR_line_MHz": 1.29}, "Zn2": {"Vzz_1e21_V_per_m2": -0.54, "asymmetry": 0.48, "isotope": "67Zn", "quadrupole_coupling_size_MHz": 1.59, "highest_NQR_line_MHz": 0.459}, "Al": {"Vzz_1e21_V_per_m2": -1.0, "asymmetry": 0.0, "Vzz_axis": "along c", "isotope": "27Al", "quadrupole_coupling_size_MHz": 3.54, "highest_NQR_line_MHz": 1.06}, "Ge1": {"Vzz_1e21_V_per_m2": -14.4, "asymmetry": 0.0, "isotope": "73Ge", "quadrupole_coupling_size_MHz": 68.4, "highest_NQR_line_MHz": 11.4}, "Ge2": {"Vzz_1e21_V_per_m2": -14.6, "asymmetry": 0.0, "isotope": "73Ge", "quadrupole_coupling_size_MHz": 69.4, "highest_NQR_line_MHz": 11.6}, "Ge3": {"Vzz_1e21_V_per_m2": -1.74, "asymmetry": 0.12, "isotope": "73Ge", "quadrupole_coupling_size_MHz": 8.24, "highest_NQR_line_MHz": 1.37}}}, "ground_state": {"method": "r²SCAN", "program": "dft", "energy_above_hull_meV_per_atom": 19, "magnetic_order": "none"}, "notes_on_the_results": {"notes": ["By Löwdin's projections, Al's p orbital along the axis of Vzz holds 0.66 electrons, and the two across it 0.66 each on average. These counts move charge from anions to cations, so they compare only between sites with like neighbours, and to about 0.03 electron. In our tests an imbalance of under 0.2 electron followed the gradient poorly.", "At Ba, Zn1, Zn2, Ge1, Ge2 and Ge3, a coarser mesh of k-points may change the gradient by up to a quarter, or by 0.04 × 10²¹ V/m² where it is small."]}, "run_times": {"this_property": ["r²SCAN single point with electric field gradients (10 atoms, 1,800 k-points): 24 s on 16 vCPUs (AMD EPYC).", "r²SCAN single point with electric field gradients (10 atoms, 800 k-points): 28 s on 4 vCPUs (AMD EPYC).", "r²SCAN single point (10 atoms, 384 k-points): 31 s on 4 vCPUs (AMD EPYC).", "Together these used 10 vCPU-minutes."]}}